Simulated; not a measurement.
{"formula": "RbNa2HgF8", "space_group": "P-1", "property": "Bader charges", "method": {"name": "r²SCAN, with Bader's analysis of the density", "program": "our DFT code", "known_error": "In our tests on over 100 crystals, our DFT code's and VASP's mean charges of an element differed by 0.01 e in the median, and by about 0.3 e at most, in perchlorates, where our DFT code's match a calculation with all the electrons."}, "notes": ["Sites are numbered by element in the order of the structure's list, and are given only where an element's atoms differ by 0.05 e or more.", "A Bader charge is not an oxidation state: in a salt it's usually smaller, and in an alloy it also counts how the atoms share the space.", "Our own script averages the atoms' charges, and gives any maximum of the density on a bond between two like atoms of a non-metal or metalloid to those atoms.", "The values leave out spin–orbit coupling.", "The remaining notes are on the crystal's structure and ground state.", "The gap of a halide in r²SCAN is typically 25 to 35% too narrow, by our tests.", "r²SCAN can choose the wrong magnetic order, or give one to a crystal that really has none."], "values": {"mean_charges_e": {"Rb": 0.92, "Na": 0.92, "Hg": 1.83, "F": -0.57}, "charges_of_unlike_sites_e": {"F1": -0.61, "F2": -0.61, "F3": -0.61, "F4": -0.46}, "mean_basin_volumes_Å3": {"Rb": 25.5, "Na": 8.8, "Hg": 14.0, "F": 16.7}}, "structure": {"cell": {"a": 5.101, "b": 4.933, "c": 7.879, "alpha": 90.24, "beta": 90.19, "gamma": 91.41}, "sites": [["Rb", "1a", 0, 0, 0], ["Na", "2i", 0.4989, 0.4996, 0.7236], ["Hg", "1b", 0, 0, 0.5], ["F", "2i", 0.2271, 0.8506, 0.3042], ["F", "2i", 0.2496, 0.3397, 0.4988], ["F", "2i", 0.2315, 0.856, 0.6956], ["F", "2i", 0.3095, 0.4825, 0.9998]], "relaxed_in": "r²SCAN", "starting_structure": "a calculated one from the Alexandria database"}, "ground_state": {"method": "r²SCAN", "program": "our DFT code", "energy_above_hull_meV_per_atom": 35, "magnetic_order": "antiferromagnetic"}, "notes_on_the_results": {"notes": ["The basins leave out 4% of the cell, where the density is under 0.001 electrons per bohr³.", "The remaining notes are on the crystal's structure and ground state.", "The crystal's structure is within 0.1 Å of space group P2/m."]}, "run_times": {"this_property": ["Our DFT code, r²SCAN single point with Bader charges (24 atoms, 96 k-points, spin-polarised): 35 s on 16 vCPUs (Intel Xeon)."]}}